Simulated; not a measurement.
{"material": "amorphous Hf₆₃La₃₇ oxide", "family": "amorphous high-κ oxides", "design": {"base": "Hf", "second": "La", "second_percent": 37, "third": null, "third_percent": 0, "fourth": null, "fourth_percent": 0, "nitrogen": 0}, "nominal_atomic_percent": {"Hf": 22.38, "La": 13.14, "O": 64.48}, "method": "One cell of this glass, which learned potentials quenched from the melt and DFT then relaxed. One cell's values scatter about the glass's. Springs kept the hot anions from pairing. So fast a quench leaves more disorder than a real glass has, and the composition may really crystallise or unmix. VASP then calculated the cells in r²SCAN+rVV10 at one k-point, without spin. A cell counts as relaxed if no force is over 0.15 eV/Å. A learned potential proposes how the ions follow a strain or a field, and directions in which it slides are pinned. That can leave one cell's modulus a fifth too high. The moduli are Voigt's averages, an upper bound. Neighbours are counted within 1.32 times the cation's usual distance to its three nearest anions, and their means are over the cations. The mean bond length averages each kind of bond's median. The formation energy is from the elements' crystals and molecules, whose runs had their own cutoff and k-meshes, with no correction. The electrons' responses are plain r²SCAN's. The spectrum is of independent electrons on a finer mesh, with the empty bands raised by HSE06's shift. Tauc's line is fitted where α is 30,000 to 200,000 per cm, and no gap is given where it ends well below the cells' lowest transitions. The index is at 633 nm, from ε∞ in a finite field, with that spectrum's dispersion.", "check_against_measurements": {"summary": "Against measurements on dense films and bulk glasses of oxides and oxynitrides, this method's mean error, and its root-mean-square error in a change, were: density 1% low and 5% (45 cases); Young's modulus 18% low and 21% (29 cases); index 1% high and 3% (34 cases); dielectric constant κ 3% low and 37% (76 cases); Tauc gap 13% low and 23% (31 cases, and 1 with no value). Over amorphous materials of all sorts, they were 1% high and 2% for 50 bond lengths, and 1% high and 13% for 53 coordination numbers. No formation energy or thermal conductivity was compared.", "properties": {"density": {"bar": "met", "least_change_taken_as_resolved": "12%"}, "Young's modulus": {"bar": "missed, with an error in a change of 21% (23% among films), against a bar of 11% and 64% for predicting no change", "least_change_taken_as_resolved": "26%"}, "refractive index": {"bar": "missed, with an error in a change of 4.1% among films, against a bar of 3.5% and 19% for predicting no change", "least_change_taken_as_resolved": "7%"}, "dielectric constant κ": {"bar": "missed, with an error in a change of 37% (45% among films), against a bar of 15% and 90% for predicting no change", "least_change_taken_as_resolved": "57%"}, "Tauc gap": {"bar": "missed, with an error in a change of 23%, against a bar of 9% and 39% for predicting no change", "least_change_taken_as_resolved": "26%"}, "mean bond length": {"bar": "missed, with an error in a change of 2.7% among films, against a bar of 2% and 22% for predicting no change", "least_change_taken_as_resolved": "4%"}, "mean coordination number": {"bar": "missed, with an error in a change of 13% (15% among films), against a bar of 10% and 69% for predicting no change", "least_change_taken_as_resolved": "17%"}}}, "known_limit": "In the comparison with measurements, five of nine films with much La or Zr had a calculated κ of 1.6 to 1.8 times the measured one, though two of LaLuO₃ had a third too little. So a rise in κ that comes from adding either may not be real.", "atoms_in_the_cell": {"Hf": 22, "La": 14, "O": 65}, "density_g_per_cm3": 8.021, "youngs_modulus_gpa": 100.506, "mean_coordination": 6.25, "mean_bond_length_angstrom": 2.252, "formation_energy_ev_per_atom": -3.746, "static_dielectric_constant": 21.059, "refractive_index": 2.062, "tauc_gap_ev": 5.535, "bulk_modulus_gpa": 106.673, "shear_modulus_gpa": 37.419, "electronic_dielectric_constant": 4.131, "hse06_gap_between_levels_at_gamma_ev": 5.365, "failures": [], "structure_from_the_learned_potential": {"cubic_cell_side_angstrom": 11.28, "positions_angstrom": {"Hf": [[2.117, 10.164, 7.352], [6.964, 7.929, 5.593], [10.13, 5.56, 7.308], [8.335, 3.74, 9.659], [9.177, 5.811, 4.035], [3.341, 5.765, 2.251], [2.152, 2.968, 0.81], [3.912, 7.134, 6.569], [9.944, 8.524, 0.522], [0.136, 5.375, 1.843], [4.917, 9.121, 3.26], [10.114, 9.612, 6.888], [3.606, 1.236, 9.447], [2.559, 8.584, 0.998], [4.274, 0.991, 6.427], [8.885, 9.781, 3.612], [7.092, 6.552, 0.83], [0.275, 10.926, 1.418], [3.856, 0.233, 1.371], [0.648, 4.137, 9.403], [5.947, 2.57, 0.167], [6.063, 4.848, 3.494]], "La": [[11.137, 0.652, 9.504], [7.412, 10.82, 0.282], [2.102, 4.23, 5.393], [1.074, 8.12, 4.175], [1.751, 0.797, 4.216], [4.169, 5.487, 9.849], [9.769, 2.149, 5.873], [6.43, 1.364, 3.694], [7.837, 7.504, 8.999], [0.77, 7.59, 9.367], [4.711, 9.184, 9.714], [9.498, 2.236, 1.988], [7.14, 0.304, 8.071], [6.252, 4.169, 6.978]], "O": [[10.201, 2.89, 9.418], [5.767, 0.921, 10.038], [4.219, 10.896, 8.1], [7.734, 5.753, 2.62], [0.408, 4.267, 7.316], [2.105, 2.748, 9.879], [7.972, 2.255, 11.187], [5.796, 0.803, 1.416], [6.133, 0.623, 5.968], [2.092, 10.3, 2.156], [4.641, 9.42, 1.207], [8.092, 5.371, 10.907], [6.186, 3.389, 2.056], [3.195, 10.819, 10.788], [1.918, 0.69, 8.226], [3.503, 4.574, 0.613], [6.97, 9.703, 9.545], [0.671, 9.76, 5.843], [9.873, 10.787, 0.201], [9.562, 0.106, 7.797], [11.154, 6.275, 3.789], [8.232, 5.235, 8.072], [8.147, 11.246, 2.488], [1.833, 4.318, 2.604], [3.372, 2.256, 5.212], [7.752, 2.597, 8.013], [4.1, 5.282, 7.213], [7.929, 8.42, 0.957], [4.913, 8.11, 5.073], [0.724, 9.08, 0.205], [6.86, 9.23, 3.897], [3.147, 7.693, 10.638], [6.076, 3.89, 9.937], [5.332, 6.238, 1.883], [2.975, 8.366, 7.889], [0.372, 9.77, 8.383], [5.897, 7.426, 7.365], [7.01, 5.977, 5.104], [4.104, 5.119, 3.97], [8.581, 2.188, 4.028], [4.475, 2.298, 7.933], [1.982, 5.608, 9.298], [2.255, 6.722, 5.519], [10.567, 5.67, 9.288], [3.054, 10.794, 5.721], [4.438, 10.978, 3.406], [8.128, 8.936, 6.957], [9.488, 10.671, 5.217], [0.532, 2.486, 5.12], [3.288, 7.903, 2.903], [2.721, 1.66, 2.269], [0.711, 1.32, 0.435], [10.539, 7.482, 7.115], [10.978, 0.681, 2.953], [9.777, 8.37, 9.863], [5.947, 7.095, 10.467], [0.487, 4.123, 0.275], [10.222, 6.683, 0.982], [9.947, 4.328, 2.703], [8.918, 7.819, 4.521], [3.917, 2.009, 0.112], [9.427, 4.645, 5.623], [1.649, 6.816, 1.565], [10.507, 9.268, 2.492], [6.178, 3.407, 4.866]]}}, "structure_relaxed_by_dft": {"cubic_cell_side_angstrom": 11.269, "positions_angstrom": {"Hf": [[2.131, 10.129, 7.348], [6.961, 7.926, 5.591], [10.133, 5.56, 7.3], [8.319, 3.737, 9.639], [9.146, 5.812, 4.03], [3.327, 5.764, 2.269], [2.141, 2.98, 0.818], [3.916, 7.113, 6.549], [9.917, 8.532, 0.486], [0.128, 5.399, 1.824], [4.931, 9.135, 3.263], [10.107, 9.594, 6.924], [3.607, 1.239, 9.426], [2.551, 8.593, 1.018], [4.29, 0.926, 6.409], [8.889, 9.786, 3.628], [7.05, 6.545, 0.824], [0.264, 10.907, 1.419], [3.85, 0.253, 1.368], [0.629, 4.126, 9.415], [5.93, 2.585, 0.174], [6.054, 4.852, 3.493]], "La": [[11.168, 0.654, 9.505], [7.411, 10.841, 0.28], [2.181, 4.169, 5.506], [1.082, 8.12, 4.176], [1.76, 0.757, 4.219], [4.158, 5.489, 9.827], [9.762, 2.142, 5.897], [6.429, 1.373, 3.693], [7.814, 7.486, 9.004], [0.76, 7.577, 9.396], [4.694, 9.18, 9.737], [9.508, 2.235, 1.974], [7.145, 0.294, 8.059], [6.247, 4.183, 6.977]], "O": [[10.18, 2.872, 9.397], [5.745, 0.906, 10.027], [4.192, 10.859, 8.095], [7.717, 5.787, 2.6], [0.422, 4.277, 7.322], [2.07, 2.71, 9.858], [7.956, 2.248, 11.173], [5.786, 0.84, 1.412], [6.155, 0.558, 5.949], [2.077, 10.3, 2.177], [4.628, 9.442, 1.202], [8.066, 5.371, 10.887], [6.199, 3.412, 2.044], [3.151, 10.832, 10.781], [1.934, 0.693, 8.171], [3.508, 4.578, 0.608], [6.941, 9.688, 9.551], [0.667, 9.762, 5.843], [9.86, 10.794, 0.186], [9.559, 0.099, 7.844], [11.075, 6.351, 3.709], [8.229, 5.226, 8.063], [8.132, 11.244, 2.493], [1.815, 4.321, 2.565], [3.417, 2.196, 5.189], [7.749, 2.592, 7.986], [4.054, 5.231, 7.172], [7.915, 8.388, 0.925], [4.918, 8.132, 5.084], [0.723, 9.096, 0.205], [6.863, 9.238, 3.894], [3.113, 7.679, 10.65], [6.068, 3.885, 9.902], [5.306, 6.235, 1.888], [2.993, 8.325, 7.882], [0.408, 9.755, 8.386], [5.898, 7.319, 7.344], [7.009, 5.972, 5.073], [4.101, 5.094, 3.976], [8.595, 2.184, 4.034], [4.492, 2.263, 7.899], [1.971, 5.591, 9.306], [2.265, 6.694, 5.492], [10.536, 5.659, 9.281], [3.077, 10.712, 5.696], [4.431, 10.997, 3.397], [8.108, 8.918, 6.976], [9.469, 10.654, 5.258], [0.577, 2.438, 5.195], [3.32, 7.909, 2.91], [2.709, 1.672, 2.263], [0.657, 1.356, 0.482], [10.558, 7.475, 7.099], [10.941, 0.626, 2.987], [9.747, 8.431, 9.8], [5.903, 7.086, 10.445], [0.469, 4.117, 0.268], [10.347, 6.686, 0.759], [9.901, 4.364, 2.664], [8.889, 7.826, 4.54], [3.906, 2.025, 0.1], [9.434, 4.652, 5.617], [1.642, 6.846, 1.626], [10.468, 9.237, 2.468], [6.176, 3.408, 4.863]]}}, "run_times": ["melt and quench on the learned potential PET-MAD-S 1.6 (with VASP's single points, to correct its pressure), 4 runs (96 to 104 atoms): 7,041 to 9,877 s each on 4 vCPUs (AMD EPYC).", "r²SCAN+rVV10 relaxation in VASP, 6 runs (96 to 104 atoms): 452 to 1,017 s each on 16 vCPUs (AMD EPYC, Intel Xeon).", "r²SCAN response to a field in VASP, 4 runs (96 to 104 atoms): 1,538 to 3,957 s each on 16 vCPUs (AMD EPYC, Intel Xeon).", "r²SCAN+rVV10 force constants in VASP, 4 runs (96 to 104 atoms): 1,028 to 1,432 s each on 16 vCPUs (AMD EPYC, Intel Xeon).", "r²SCAN+rVV10 elastic constants in VASP, 6 runs (96 to 104 atoms): 1,562 to 4,080 s each on 16 vCPUs (AMD EPYC, Intel Xeon).", "HSE06 levels in VASP, 4 runs (96 to 104 atoms): 361 to 638 s each on 16 vCPUs (AMD EPYC, Intel Xeon).", "r²SCAN optical spectrum in VASP, 4 runs (96 to 104 atoms): 696 to 1,396 s each on 16 vCPUs (AMD EPYC, Intel Xeon).", "melt and quench on the learned potential PET-MAD-S 1.6, 2 runs (96 to 104 atoms): 5,240 to 7,684 s each on 4 vCPUs (AMD EPYC).", "r²SCAN response to a field in VASP (again, by damped steps, as the Born charges had missed their sum rule) (96 atoms): 2,669 s on 16 vCPUs (AMD EPYC)."]}